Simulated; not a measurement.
{"formula": "K2Ca6Si4O15", "space_group": "P2/c", "property": "point defect", "of": {"defect": "Ca on K's site"}, "method": {"name": "HSE06 supercell at one k-point, with the atoms held where r²SCAN left them after a search in PBEsol, and corrected for its size", "program": "VASP 6.6.1, with our DFT code for the band gap and the permittivities, and pydefect 0.10.1 for the correction"}, "notes": ["Charges from +1 to −1 were calculated, in a supercell of 108 atoms whose images lie 9.2 Å apart. There, at one mean-value k-point, away from Γ, VASP relaxed eleven defect structures with PBEsol, and then, with r²SCAN, the best at each charge that the defect held. A relaxation stops, often at its first step in the second functional, once it is predicted to gain under 4 meV more in the first or 8 meV in the second, and that gain is counted. One that runs out of steps may have up to 50 meV left. The size correction (after Kumagai and Oba) uses a static permittivity of 8.8 to 10.5 by axis.", "Only the nearest neighbours are listed, so longer bonds may be left out.", "The remaining notes are on the crystal's structure and ground state.", "The gap in r²SCAN is typically 20 to 30% too narrow, by our tests."], "caution": "Some of these results are doubtful; see the notes after them.", "values": {"host_band_gap_eV": 6.66, "stable_charges": [1, 0], "further_charges_may_be_stable": true, "transition_levels": [{"charges": "+1/0", "above_valence_band_eV": null, "below_conduction_band_eV": null}]}, "structure": {"cell": {"a": 7.381, "b": 5.544, "c": 17.156, "beta": 90.33}, "sites": [["K", "4g", 0.0265, 0.2474, 0.417], ["Ca", "2e", 0, 0.7034, 0.25], ["Ca", "2f", 0.5, 0.6505, 0.25], ["Ca", "4g", 0.2455, 0.261, 0.5909], ["Ca", "4g", 0.4898, 0.2342, 0.4194], ["Si", "4g", 0.2241, 0.2114, 0.2369], ["Si", "4g", 0.2673, 0.2492, 0.9341], ["O", "2e", 0, 0.2574, 0.25], ["O", "4g", 0.0726, 0.252, 0.8876], ["O", "4g", 0.2464, 0.072, 0.7156], ["O", "4g", 0.2751, 0.0256, 0.9979], ["O", "4g", 0.2732, 0.3903, 0.1646], ["O", "4g", 0.2935, 0.4937, 0.9867], ["O", "4g", 0.3224, 0.3141, 0.3129], ["O", "4g", 0.4473, 0.2075, 0.8806]], "relaxed_in": "r²SCAN", "starting_structure": "a calculated one from the Open Quantum Materials Database"}, "ground_state": {"method": "r²SCAN", "program": "our DFT code", "energy_above_hull_meV_per_atom": 0, "magnetic_order": "none"}, "notes_on_the_results": {"notes": ["VASP then ran HSE06 on three of the defect's structures and on the perfect cell, with the atoms held. Those are the states that were stable in r²SCAN or might become so, and the hybrid hasn't tested any other charge. The valence-band top is the perfect cell's highest level, moved by r²SCAN's step from its k-point to the true top, and the gap of 6.7 eV is HSE06's by our DFT code.", "As the Fermi level rises through the gap, the defect's charge goes from +1 to 0. (+1/0) isn't settled: at a charge of 0, the study in r²SCAN, with self-interaction taken out, traps its electron, and the hybrid binds it less than that study does, and by under 0.6 eV if at all, on a structure from that study. It isn't known whether the defect can turn negative.", "Counting from the valence-band top, the study from r²SCAN's energies, in the same gap, has (+1/0) at 5.56 eV. That study's energy at a charge of 0 isn't plain r²SCAN's, whose self-interaction tends to spread a carrier. The trapped electron's energy is taken from its orbital, as calculated in the same structure without that carrier. Not all of that study's levels are settled.", "At a charge of +1, it has 8 O at 2.37 to 3.10 Å and 2 Si at 3.17 Å, where K had 9 O at 2.71 to 3.20 Å and 2 Si at 3.22 to 3.29 Å (of which 1 O is now 3.47 Å away), and lies 0.3 Å off the site.", "With self-interaction taken out, the study in r²SCAN traps an electron 1.10 eV from the conduction-band bottom, at a charge of 0. Methods can differ by half an eV or more on such a carrier, even on one structure.", "These further numbers aren't settled. A state at a charge of 0 isn't counted, since a carrier is bound less than in r²SCAN with its self-interaction taken out. If it is counted, then by HSE06's own states, at +1 and 0, (+1/0) lies 0.51 eV below the conduction-band bottom.", "No starting structure put a second electron into the first one's distortion, so a state with two may lie lower than any here, which would deepen its level or add one.", "HSE06 often makes so wide a gap too narrow, by a few tenths of an eV or, in the widest, by over 2 eV, so levels may lie further from one edge or both than is given, and one just inside the true gap may be missed."], "on_the_method": {"known_error": "This sort of defect wasn't checked systematically, but donors' levels deeper than 0.1 eV were 0.3 eV from measured ones on average, and anion vacancies' 0.5 eV."}}, "run_times": {"this_property": ["Our DFT code, r²SCAN single point (54 atoms, 12 k-points): 25 s on 4 vCPUs (AMD EPYC).", "Our DFT code, HSE06 single point with band energies (54 atoms, 8 k-points, bands at 3 k-points): 7.2 min on 16 vCPUs (AMD EPYC).", "Our DFT code, r²SCAN single point with band energies (54 atoms, 24 k-points, bands at 4 k-points): 17 s on 16 vCPUs (AMD EPYC).", "Our DFT code, r²SCAN DFPT Γ-point phonons, permittivity and Born charges with their ground state (54 atoms, 12 k-points, further k-points of its own for the field's response): 3.1 min on 16 vCPUs (AMD EPYC).", "pydefect, finite-size charge corrections, 19 runs: 2 to 5 s each on 4 vCPUs, summing to 66 s.", "Its runs, timed or not, include those on the perfect crystal, and the semilocal search for the defect's structures."]}}